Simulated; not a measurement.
{"formula": "Zr2NiZn", "space_group": "P4/mmm", "property": "magnetic ground state among collinear orders", "method": {"name": "r²SCAN", "program": "dft", "known_error": "On metals of V to Ni other than oxides and halides in our tests, it told rightly whether a magnet has a net moment or is an antiferromagnet in 82 of 96, made strong magnets' net moments 14% too large on average, and gave moments to 13 of 22 that have no magnetic order. Its competing phases and elements may have used any of our builds. Put on one zero, their energies agreed within 0.13 meV per atom in nine of ten, but about one magnetic run in fifty ended in another state."}, "notes": ["The moments are spins alone, and a site's is that within a sphere whose radius is about 0.4 of its atom's shortest bond.", "Plain r²SCAN's moments in the antiferromagnetic metals that we tested were about right where the measured ones are large, but 1 to 2 μB too high where those are about 2 μB or less. Plain r²SCAN also gives moments, small or large, to many metals that have no magnetic order."], "caution": "Some of these results are doubtful; see the notes after them.", "values": {"magnetic_order": "antiferromagnetic", "kind_of_order_is_decided_in_this_method": true, "net_moment_μB_per_formula_unit": 0.0, "site_moments_μB": {"Zr": [0.27, -0.27], "Ni": [0.46, -0.46]}, "list_of_orders": [{"order": "the ground state's order (spins opposed in none of the Ni–Ni pairs at 3.25 Å, all of the Zr–Zr pairs at 3.45 Å and all of the Ni–Ni pairs at 6.60 Å)", "energy_meV_per_magnetic_atom": -5.0}, {"order": "parallel spins", "energy_meV_per_magnetic_atom": 0}, {"order": "spins opposed in all of the Ni–Ni pairs at 3.25 Å and all at 6.60 Å (no moment on Zr)", "energy_meV_per_magnetic_atom": 5.9}]}, "structure": {"cell": {"a": 3.269, "c": 6.512}, "sites": [["Zr", "2g", 0, 0, 0.2384], ["Ni", "1c", 0.5, 0.5, 0], ["Zn", "1d", 0.5, 0.5, 0.5]], "relaxed_in": "r²SCAN", "starting_structure": "a calculated one from the Alexandria database"}, "ground_state": {"method": "r²SCAN", "program": "dft", "energy_above_hull_meV_per_atom": 92}, "notes_on_the_results": {"notes": ["By their coarse meshes of k-points, the list's energies can be several meV off.", "Spins are parallel out to 3.27 Å, and opposed in all of the Zr–Zr pairs at 3.41 Å and in none at 4.51 Å. The spins form (001) layers 1.6 to 3.4 Å apart, three up and three down. DFT often gives a metal weak moments that the real one lacks, so this one's may not be real.", "This is the lowest state found from 14 collinear starts. The list's distances and energies, per Zr or Ni atom, are from rougher runs with fewer k-points, on the structure relaxed from parallel spins. With the two compared states relaxed and with the full k-points, this state lies 6.9 meV per Zr or Ni atom below parallel spins. The list leaves out further states, from +8.6 up."]}}